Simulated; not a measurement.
{"material": "amorphous In₅₀Ga₃₅Zn₉Al₆ oxide", "nominal_atomic_percent": {"Al": 2.44, "Ga": 14.26, "In": 20.37, "O": 59.27, "Zn": 3.67}, "how_its_cells_were_made": "The learned potential PET-MAD-S 1.6 cooled 6 melts of about 99 atoms (starting temperature 3100 to 3500 K) at 69 to 220 K/ps, with its pressure corrected to DFT's, to 45% of their starting temperature, and then to 300 K in a few ps. VASP, in r²SCAN+rVV10 without spin, then relaxed each glass's atoms and volume at 0 K. Springs kept the hot anions from pairing. So fast a quench leaves more disorder than a real glass has, and the composition may really crystallise or unmix.", "cell": "Number 4 of 6. One cell's values scatter about the glass's.", "atoms_in_the_cell": {"Al": 3, "Ga": 15, "In": 20, "O": 60, "Zn": 3}, "structure": {"method": "A learned potential's quench, last relaxed in r²SCAN+rVV10 by our DFT code.", "cubic_cell_side_angstrom": 10.817, "positions_angstrom": {"Al": [[0.2, 7.38, 10.17], [6.42, 0.03, 9.71], [2.48, 7.07, 3.91]], "Ga": [[7.43, 6.1, 2.43], [10.3, 10.35, 6.5], [10.38, 5.57, 4.54], [5.95, 8.78, 4.22], [0.33, 2.35, 4.7], [3.09, 10.07, 3.41], [4.43, 10.65, 6.66], [8.51, 0.08, 4.34], [7.28, 5.98, 5.27], [3.42, 2.71, 1.93], [7.06, 9.79, 6.88], [9.54, 3.89, 0.78], [0.1, 10.09, 9.59], [1.68, 5.63, 1.76], [2.1, 8.5, 0.99]], "In": [[9.62, 8.14, 2.27], [2.02, 8.75, 6.72], [4.61, 2.77, 8.26], [3.34, 2.21, 5.18], [4.63, 5.37, 0.03], [1.46, 1.51, 7.78], [0.69, 1.1, 1.73], [9.13, 2.15, 8.69], [3.3, 0.42, 10.75], [6.73, 2.98, 0.16], [7.65, 8.01, 9.95], [4.74, 4.9, 3.47], [5.67, 0.99, 3.19], [2.44, 5.07, 6.66], [10.06, 6.69, 7.43], [5.41, 8.28, 1.19], [8.24, 3.16, 3.28], [8.43, 0.32, 1.1], [7.33, 4.9, 8.19], [1.36, 4.29, 9.8]], "O": [[9.98, 0.97, 5.17], [1.62, 1.71, 3.54], [0.38, 7.41, 1.13], [2.87, 4.4, 2.54], [1.75, 9.99, 2.08], [8.57, 9.75, 5.87], [3.75, 9.17, 0.19], [1.58, 3.03, 5.96], [2.6, 5.69, 10.81], [7.94, 4.46, 1.58], [8.97, 5.84, 5.86], [0.25, 2.88, 8.73], [6.83, 7.24, 4.0], [2.41, 8.67, 4.63], [9.42, 10.16, 2.8], [0.7, 5.95, 6.07], [3.95, 0.75, 2.01], [1.71, 0.24, 9.42], [9.73, 8.57, 9.86], [5.64, 8.85, 6.03], [7.07, 1.75, 1.84], [6.85, 4.68, 3.98], [4.07, 0.21, 4.78], [6.92, 10.18, 3.6], [7.88, 3.11, 7.35], [8.3, 6.61, 8.6], [6.2, 5.94, 6.72], [7.69, 1.22, 9.98], [5.54, 6.14, 1.88], [10.05, 3.75, 4.21], [4.85, 3.47, 0.92], [9.68, 2.27, 1.77], [5.42, 7.23, 10.08], [7.41, 1.69, 4.49], [1.55, 8.49, 9.93], [5.78, 4.16, 9.38], [2.85, 7.22, 2.15], [9.99, 0.28, 8.2], [9.2, 6.37, 3.22], [10.81, 8.61, 7.12], [4.91, 3.35, 6.25], [8.59, 3.74, 10.01], [2.18, 2.18, 0.6], [3.47, 1.35, 7.21], [7.79, 7.58, 1.23], [3.69, 9.45, 7.79], [3.08, 6.95, 7.54], [4.62, 8.99, 3.0], [6.93, 9.51, 8.65], [0.36, 4.58, 0.85], [2.88, 3.95, 8.38], [6.71, 9.89, 0.39], [1.02, 6.15, 3.5], [1.31, 10.77, 6.36], [10.33, 0.1, 0.32], [0.24, 6.0, 9.13], [4.56, 2.77, 3.58], [3.64, 6.07, 4.9], [5.0, 1.1, 9.68], [6.13, 0.58, 6.9]], "Zn": [[6.62, 2.4, 6.09], [4.74, 7.11, 6.6], [3.63, 8.11, 9.25]]}}, "density": {"method": "The volume that VASP's r²SCAN+rVV10 gave after the learned potential's quench.", "known_error": "It was 4% from the measured density (root mean square) in 45 oxide glasses and dense films.", "g_per_cm3": 6.01}, "thermal_conductivity": {"method": "Calculated by the harmonic theory of Allen and Feldman, in r²SCAN+rVV10 without spin, by our plane-wave PAW DFT code. That relaxed the cell's atoms again at its volume, to 0.003 eV/Å, and found its force constants by perturbation theory, at 500 eV and Γ. They were interpolated to 4×4×4 wavevectors, with the long-ranged forces of the Born charges. A mode's diffusivity sums its couplings to the others by the heat flux, and we gave that sum's delta function a Gaussian's standard deviation of 1 meV, which is four spacings of the lower half of the modes. The modes have Bose–Einstein statistics, and the structure is frozen at every temperature. Anharmonicity, the long free paths of sound waves, any electrons' heat and a film's interfaces are left out.", "known_error": "It usually reads low, and it failed its check on films. For about 55 bulk oxide glasses at room temperature, it gave a median 0.8 of the measured value, and 0.65 to 1.1 for eight in ten. About a quarter of those were measured as diffusivities, which we multiplied by our own heat capacities. For 19 oxide and nitride films the median was 0.8 too, but that range was 0.5 to 1.6, and it predicted the changes between one laboratory's films no better than assuming none. In–Zn and In–Ga–Zn oxides read 0.45 to 0.75, and no oxide of Hf or Zr could be checked. Other temperatures are nearly unchecked, and the cold values can be much lower still, as Si₃N₄'s was at 100 K.", "at_300_k_w_per_m_k": 0.817, "along_x_y_and_z_at_300_k_w_per_m_k": [0.848, 0.768, 0.834], "by_temperature_w_per_m_k": {"100 K": 0.472, "150 K": 0.614, "200 K": 0.708, "250 K": 0.772, "300 K": 0.817, "400 K": 0.871, "500 K": 0.901, "600 K": 0.918}}, "dielectric_response": {"method": "Perturbation theory in r²SCAN+rVV10 by our DFT code, on a shifted 2×2×2 mesh, with the ions' part from the harmonic modes at Γ. One soft mode can dominate that part in a cell.", "known_error": "These weren't themselves checked against measurements. In 356 oxide cells both constants were a median 2% above those of a method in VASP, whose static constant erred by about 25% against measured oxides. That one was 1.6 to 1.8 times too high for five of nine films with much La or Zr, and only 0.4 to 0.6 of the four highest measured constants, those of Nb₂O₅, SrTa₂O₆, LaLuO₃ and a bismuth borate.", "electronic_dielectric_constant": 4.05, "static_dielectric_constant": 14.9, "mean_born_charges_e": {"Al": 2.66, "Ga": 3.0, "In": 3.23, "O": -2.07, "Zn": 2.2}}, "notes_on_the_results": {"remarks": ["1 of the 6 melts showed Bragg peaks at first, and ended amorphous only when cooled again, faster."]}, "run_times": ["r²SCAN+rVV10 relaxation, perturbation theory with a field and Allen–Feldman sums in our DFT code (101 atoms): 596 s on 16 vCPUs (AMD EPYC)."]}